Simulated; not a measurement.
{"material": "amorphous SiO₂/largely crystalline HfO₂ with an oxide layer of 75% Ra and 25% Dy", "family": "dipole layers between amorphous silica and largely crystalline hafnia", "design": {"dopant": "Ra", "codopant": "Dy", "share": 25}, "added_cations_1e14_per_cm2": {"Dy": 1.81, "Ra": 5.44}, "method": "Learned potentials made this structure. NEP89 quenched the two films, and PET-MAD relaxed them, and then, with every mass set to 25 u, melted the middle of the stack at 5000 K, held it at 3200 K for 4.5 ps, cooled it to 1400 K in 9 ps and then to 100 K, and relaxed it. r²SCAN in our DFT code at 500 eV (PAW, Γ point, dipole correction) then relaxed it for up to 12 steps, towards 0.12 eV/Å. Atoms tagged 0 stayed where the potentials put them, and those tagged 2 moved as one body. The undoped stacks' and crystalline oxides' values were calculated beforehand in our DFT code, with the same PAW files. A threshold shift is the vacuum step of a blank, which is the same stack with a layer of HfO₂, less this stack's. The learned potential is poor for open 4f shells, so it melted Y in place of Dy, and only the DFT relaxation tells the two apart. There Dy is trivalent, with its 4f electrons held in the core, so their levels are left out of the gap.", "check_against_measurements": "This method missed its check: for six elements, differences between mean shifts were 0.32 V off, where 0.25 was allowed and predicting no change gives 0.44. That supports a large change's direction, and not its size. The other quantities are unchecked. Measured with Dy alone, in other stacks: about −0.25 V from a 1 nm cap, of which an unknown share reached the interface (Van Elshocht et al., Journal of Vacuum Science and Technology B 27, 209, 2009). No measured shift was compared for Ra.", "limits": "There is no silicon channel, gate metal or fixed charge, and the layer was put at the interface by hand. The potentials have no explicit long-range electrostatics. PET-MAD's energies favour large dipoles more than r²SCAN's do, so it probably exaggerates differences between layers. The slab's free faces can set its gap. The melt's height is fixed by an assumed volume for each oxide, which the added thickness mostly repeats.", "note": "This is one small glass. Its step scatters from glass to glass by 0.6 to 1.2 V, depending on the layer, so only the mean of many is a prediction. A state's shares are as our DFT code divides it among the atoms, and another division would give other shares.", "caution": "Some of these results are doubtful; see the notes after them.", "zero_of_the_shifts": "The blank only adds HfO₂ to HfO₂, which should shift nothing, yet its vacuum step lies 0.26 ± 0.05 V from that of the stack with no layer, for an unknown cause. So the zero of these shifts is unsure by about that much, and those from the blank were mostly more negative than the measured ones.", "threshold_shift_of_all_cells_V": {"mean": -1.025, "standard_error": 0.08, "cells": 124, "mean_from_the_stack_with_no_layer": -0.768}, "r2SCAN": {"vacuum_step_hafnia_less_silica_eV": -1.663, "slab_gap_eV": 3.685, "highest_filled_state_shares": {"O": 0.96, "Si": 0.02, "Hf": 0.0, "Ra": 0.01, "Dy": 0.01}, "lowest_empty_state_shares": {"O": 0.39, "Si": 0.0, "Hf": 0.61, "Ra": 0.0, "Dy": 0.0}, "threshold_shift_V": 0.697, "largest_force_left_eV_per_angstrom": 0.394, "dopants": {"Dy": {"effective_coordination_number": 5.05, "oxygen_bond_angstrom": 2.273, "share_of_its_oxygens_on_Si": 0.9, "share_of_its_oxygens_on_Hf": 0.1}, "Ra": {"effective_coordination_number": 5.83, "oxygen_bond_angstrom": 2.804, "share_of_its_oxygens_on_Si": 0.83, "share_of_its_oxygens_on_Hf": 0.33}}, "Si_O_Si_bridges": 38, "oxygens_on_one_Si": 20, "O_O_bonds": 0}, "HSE06_on_that_structure": {"vacuum_step_hafnia_less_silica_eV": -1.819, "slab_gap_eV": 4.714}, "structure_from_the_learned_potentials": {"cell_angstrom": [10.5, 10.5, 30.0], "elements": "O Si Si Si O O O Si O O O O O O O Si O O Si Si O O Si O O Si O O Si O Si O Si O Si O O O Si O O O O O Si Si O O O Si O O O O Si O O Si O O O O O Si O Si O Si Si Si O O O O Hf O O O Hf Hf O Hf O Hf Hf O O Hf O O O O Hf O O O O Hf Hf O O O Hf O O Hf O O O O Hf O Hf Hf O O Hf Hf Hf O O O O O O O O O Hf O O Hf Hf Hf Hf O O O O Hf O O O O Ra Ra Ra O Ra Dy Ra O O O O O Ra Dy O O O", "tags": "00010101100101010011101101110001011110000001000010010101011110101100010112121211111222221212111212222222112122211212121121221211112122121122211111111111111111111", "positions_angstrom": [[7.743, 0.365, 5.658], [9.655, 6.299, 8.277], [7.18, 1.645, 6.533], [8.827, 5.841, 10.998], [1.966, 5.513, 5.86], [2.502, 3.329, 9.81], [10.245, 7.582, 7.492], [2.232, 9.564, 10.456], [2.329, 0.734, 10.778], [6.762, 8.245, 5.463], [7.498, 1.3, 8.111], [1.208, 9.667, 13.838], [8.402, 5.485, 7.626], [3.486, 8.65, 11.009], [0.429, 5.288, 8.198], [0.12, 9.76, 12.654], [3.124, 0.401, 6.884], [3.268, 7.054, 7.622], [0.776, 9.156, 17.163], [10.396, 3.607, 12.021], [10.204, 5.203, 11.603], [9.973, 4.476, 5.906], [4.181, 7.152, 11.2], [8.132, 6.793, 12.082], [5.882, 6.712, 7.451], [6.99, 1.078, 15.485], [5.511, 7.262, 12.172], [7.313, 10.24, 10.223], [1.796, 0.036, 7.754], [5.55, 1.588, 6.333], [4.544, 6.226, 8.209], [3.169, 6.128, 11.891], [3.195, 3.532, 8.301], [9.21, 6.734, 9.741], [2.727, 3.927, 15.75], [6.04, 2.357, 15.44], [8.258, 0.94, 14.484], [1.057, 1.199, 8.649], [6.973, 10.341, 8.66], [4.412, 6.795, 5.324], [4.245, 4.676, 7.826], [9.366, 8.758, 5.472], [4.045, 2.17, 8.409], [7.01, 7.058, 14.418], [7.913, 9.271, 6.052], [8.308, 4.665, 6.229], [7.144, 5.593, 5.425], [2.264, 9.379, 8.8], [6.523, 2.394, 11.958], [2.872, 6.86, 6.044], [5.365, 10.351, 8.302], [4.688, 6.513, 9.784], [7.734, 9.245, 7.701], [0.892, 9.066, 11.286], [6.051, 6.814, 5.839], [0.254, 2.718, 10.698], [7.751, 3.126, 6.203], [6.769, 6.558, 12.921], [9.171, 9.106, 13.13], [0.465, 9.082, 18.834], [1.457, 0.153, 17.194], [1.903, 3.441, 7.289], [7.482, 0.707, 17.041], [0.908, 4.65, 6.766], [3.723, 3.859, 17.079], [7.382, 3.717, 12.057], [0.64, 10.018, 6.783], [0.274, 8.526, 6.292], [4.538, 0.976, 7.451], [1.508, 1.973, 9.999], [1.712, 7.989, 5.654], [8.873, 3.205, 12.591], [5.809, 9.35, 18.885], [2.194, 5.8, 22.855], [10.109, 2.504, 20.528], [10.167, 2.305, 22.648], [3.507, 5.939, 18.745], [2.195, 9.301, 22.858], [4.592, 2.254, 20.537], [4.779, 5.799, 20.483], [8.942, 4.303, 20.344], [10.289, 5.752, 20.609], [3.096, 9.356, 19.048], [3.66, 9.3, 24.255], [6.325, 0.557, 23.153], [7.44, 2.308, 22.856], [4.912, 5.806, 22.671], [6.325, 7.555, 23.154], [2.852, 2.495, 14.982], [4.955, 0.554, 24.628], [3.173, 5.136, 14.785], [7.77, 4.057, 24.672], [9.936, 9.07, 20.547], [6.036, 4.014, 21.014], [0.948, 5.7, 18.953], [7.437, 9.306, 22.858], [3.58, 7.505, 20.724], [3.66, 2.299, 24.255], [8.917, 2.305, 24.236], [10.209, 7.555, 24.603], [7.769, 0.558, 24.671], [10.166, 5.804, 22.648], [3.659, 5.8, 24.253], [4.912, 9.305, 22.672], [7.982, 4.261, 17.508], [1.965, 0.586, 19.285], [2.512, 7.549, 24.671], [8.261, 9.602, 19.693], [2.512, 4.05, 24.671], [4.956, 7.551, 24.628], [1.08, 0.55, 23.136], [6.324, 5.797, 19.097], [2.254, 7.448, 19.138], [1.08, 4.05, 23.133], [3.297, 1.996, 18.813], [2.512, 0.55, 24.676], [7.29, 3.855, 19.274], [8.917, 5.804, 24.236], [2.435, 3.99, 18.636], [3.565, 4.041, 20.384], [10.21, 4.052, 24.604], [8.968, 7.211, 20.014], [10.208, 0.555, 24.604], [4.956, 4.053, 24.629], [6.08, 7.63, 20.966], [4.913, 2.307, 22.672], [5.987, 0.562, 20.922], [7.653, 7.637, 17.201], [4.581, 9.33, 20.57], [0.887, 7.564, 20.95], [2.195, 2.299, 22.857], [7.178, 7.756, 19.091], [1.08, 7.551, 23.133], [8.916, 9.304, 24.236], [7.05, 0.585, 18.996], [7.439, 5.805, 22.856], [0.857, 2.458, 18.992], [0.872, 4.056, 21.078], [7.77, 7.554, 24.67], [6.325, 4.056, 23.154], [10.165, 9.305, 22.648], [5.905, 2.341, 18.929], [0.465, 0.496, 20.809], [1.32, 4.076, 16.592], [4.025, 0.59, 16.305], [9.836, 5.834, 16.83], [3.755, 3.465, 12.498], [10.144, 0.754, 12.259], [1.518, 6.883, 13.589], [8.01, 8.883, 15.228], [5.91, 4.99, 16.074], [6.588, 4.87, 12.996], [10.014, 8.944, 16.219], [3.367, 0.57, 20.869], [8.394, 1.954, 19.665], [6.197, 10.17, 15.082], [0.264, 1.62, 14.96], [7.999, 0.576, 12.123], [7.787, 4.602, 10.727], [1.792, 7.88, 17.096], [0.993, 3.544, 13.157]]}, "structure_after_r2SCAN": {"cell_angstrom": [10.5, 10.5, 30.0], "elements": "O Si Si Si O O O Si O O O O O O O Si O O Si Si O O Si O O Si O O Si O Si O Si O Si O O O Si O O O O O Si Si O O O Si O O O O Si O O Si O O O O O Si O Si O Si Si Si O O O O Hf O O O Hf Hf O Hf O Hf Hf O O Hf O O O O Hf O O O O Hf Hf O O O Hf O O Hf O O O O Hf O Hf Hf O O Hf Hf Hf O O O O O O O O O Hf O O Hf Hf Hf Hf O O O O Hf O O O O Ra Ra Ra O Ra Dy Ra O O O O O Ra Dy O O O", "tags": "00010101100101010011101101110001011110000001000010010101011110101100010112121211111222221212111212222222112122211212121121221211112122121122211111111111111111111", "positions_angstrom": [[7.743, 0.365, 5.658], [9.655, 6.299, 8.277], [7.18, 1.645, 6.533], [8.637, 5.736, 10.845], [1.966, 5.513, 5.86], [2.483, 3.304, 9.796], [10.245, 7.582, 7.492], [2.194, 9.525, 10.454], [2.355, 0.7, 10.782], [6.762, 8.245, 5.463], [7.498, 1.3, 8.111], [1.237, 9.34, 13.774], [8.402, 5.485, 7.626], [3.4, 8.577, 11.029], [0.429, 5.288, 8.198], [0.095, 9.59, 12.657], [3.124, 0.401, 6.884], [3.268, 7.054, 7.622], [0.529, 8.738, 16.859], [10.172, 3.503, 12.063], [9.947, 5.064, 11.542], [9.973, 4.476, 5.906], [4.01, 7.038, 11.162], [7.803, 6.671, 11.83], [5.882, 6.712, 7.451], [6.498, 0.666, 15.128], [5.233, 7.106, 12.268], [7.323, 10.155, 10.191], [1.796, 0.036, 7.754], [5.55, 1.588, 6.333], [4.544, 6.226, 8.209], [2.969, 5.953, 11.659], [3.195, 3.532, 8.301], [9.192, 6.727, 9.726], [2.499, 3.477, 15.48], [5.496, 1.885, 14.936], [7.873, 0.674, 14.255], [1.057, 1.199, 8.649], [6.973, 10.341, 8.66], [4.412, 6.795, 5.324], [4.245, 4.676, 7.826], [9.366, 8.758, 5.472], [4.045, 2.17, 8.409], [6.946, 6.641, 14.274], [7.913, 9.271, 6.052], [8.308, 4.665, 6.229], [7.144, 5.593, 5.425], [2.264, 9.379, 8.8], [6.324, 2.222, 11.55], [2.872, 6.86, 6.044], [5.365, 10.351, 8.302], [4.706, 6.532, 9.769], [7.734, 9.245, 7.701], [0.81, 9.074, 11.193], [6.051, 6.814, 5.839], [0.323, 2.618, 10.848], [7.751, 3.126, 6.203], [6.544, 6.308, 12.766], [9.162, 8.868, 13.023], [0.197, 8.565, 18.502], [1.201, -0.271, 16.919], [1.903, 3.441, 7.289], [7.028, 0.304, 16.679], [0.908, 4.65, 6.766], [3.487, 3.428, 16.804], [7.168, 3.541, 11.693], [0.64, 10.018, 6.783], [0.274, 8.526, 6.292], [4.538, 0.976, 7.451], [1.527, 1.939, 10.016], [1.712, 7.989, 5.654], [8.608, 2.956, 12.303], [5.522, 8.903, 18.569], [1.876, 5.372, 22.502], [9.82, 2.065, 20.149], [9.849, 1.876, 22.296], [3.232, 5.539, 18.408], [1.877, 8.872, 22.505], [4.315, 1.874, 20.186], [4.496, 5.378, 20.125], [8.654, 3.856, 20.024], [9.99, 5.32, 20.238], [2.805, 8.932, 18.741], [3.343, 8.871, 23.903], [6.007, 0.128, 22.801], [7.122, 1.879, 22.503], [4.594, 5.377, 22.319], [6.007, 7.126, 22.801], [2.434, 2.062, 14.709], [4.638, 0.125, 24.275], [3.07, 4.656, 14.533], [7.453, 3.628, 24.32], [9.649, 8.646, 20.182], [5.76, 3.596, 20.683], [0.644, 5.324, 18.604], [7.12, 8.877, 22.506], [3.284, 7.078, 20.398], [3.342, 1.87, 23.903], [8.599, 1.876, 23.884], [9.892, 7.126, 24.25], [7.451, 0.129, 24.318], [9.848, 5.375, 22.296], [3.341, 5.371, 23.901], [4.594, 8.876, 22.32], [7.784, 3.805, 17.168], [1.744, 0.211, 18.936], [2.194, 7.12, 24.319], [7.994, 9.205, 19.322], [2.195, 3.621, 24.319], [4.638, 7.122, 24.276], [0.763, 0.121, 22.784], [6.048, 5.368, 18.747], [1.962, 7.034, 18.809], [0.762, 3.621, 22.781], [3.009, 1.651, 18.55], [2.194, 0.12, 24.324], [7.042, 3.419, 18.9], [8.599, 5.375, 23.883], [2.156, 3.611, 18.283], [3.288, 3.665, 20.087], [9.893, 3.623, 24.252], [8.662, 6.796, 19.732], [9.89, 0.126, 24.251], [4.638, 3.624, 24.277], [5.783, 7.196, 20.648], [4.595, 1.878, 22.32], [5.706, 0.138, 20.589], [7.41, 7.27, 16.915], [4.286, 8.908, 20.218], [0.594, 7.129, 20.63], [1.877, 1.87, 22.505], [6.908, 7.341, 18.769], [0.762, 7.122, 22.781], [8.598, 8.875, 23.883], [6.719, 0.164, 18.637], [7.121, 5.376, 22.504], [0.552, 2.033, 18.621], [0.577, 3.627, 20.729], [7.452, 7.126, 24.318], [6.007, 3.627, 22.802], [9.848, 8.876, 22.296], [5.634, 1.936, 18.613], [0.204, 0.067, 20.458], [1.111, 3.77, 16.346], [3.361, -0.326, 15.161], [9.536, 5.551, 16.384], [3.75, 3.069, 12.443], [10.146, 0.639, 12.455], [1.3, 6.422, 13.432], [7.793, 8.576, 14.947], [5.606, 4.676, 15.831], [6.353, 4.634, 12.671], [9.742, 8.576, 15.962], [3.109, 0.155, 20.546], [8.124, 1.513, 19.261], [5.901, 9.69, 14.675], [-0.229, 1.491, 15.168], [8.002, 0.545, 12.036], [7.662, 4.48, 10.435], [1.558, 7.479, 16.718], [0.453, 3.655, 13.429]]}, "notes_on_the_results": {"known_limit": "Where our DFT code holds a lanthanide's 4f shell in the core, it uses pslibrary's PAW files with an added f projector. That projector was set by agreement with VASP, so a repeat in VASP isn't wholly independent. "}, "run_times": ["melt and quench of 2 cells with the learned potential PET-MAD, 64 runs (161 atoms): 2,037 to 5,938 s each on 4 vCPUs (AMD EPYC, Intel Xeon).", "r²SCAN relaxation in our DFT code, 127 runs (161 atoms): 320 to 2,757 s each on 16 vCPUs (AMD EPYC, Intel Xeon).", "HSE06 single point in our DFT code, 4 runs (161 atoms): 553 to 1,303 s each on 16 vCPUs (AMD EPYC, Intel Xeon)."]}